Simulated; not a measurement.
{"formula": "CdS", "space_group": "P4_2/mnm", "property": "relaxed structure and formation energy", "method": {"name": "r²SCAN+rVV10", "program": "dft"}, "notes": ["A learned potential took the relaxation's first steps, and DFT finished it. No distortion of lower symmetry was looked for, except any that an order of spins or orbitals brings, so the crystal may be unstable against one.", "The hull is built from a list of measured and predicted phases of these elements, in the same method. Most of those were relaxed by a learned potential and then loosely by DFT, which in a few left the potential's cell as it was.", "The formation energy is relative to hcp Cd and orthorhombic S₈.", "The gap in r²SCAN+rVV10 is typically 20 to 30% too narrow, by our tests."], "structure": {"cell": {"a": 7.077, "c": 4.196}, "sites": [["Cd", "4f", 0.1783, 0.1783, 0], ["S", "4g", 0.1852, 0.8148, 0]], "relaxed_in": "r²SCAN+rVV10", "before_relaxation": {"source": "a calculated one from the Alexandria database", "space_group": "P4_2/mnm", "cell": {"a": 7.212, "c": 4.209}, "sites": [["Cd", "4f", 0.1784, 0.1784, 0], ["S", "4g", 0.1825, 0.8175, 0]]}}, "values": {"formation_energy_eV_per_atom": -0.739, "energy_above_hull_meV_per_atom": 47, "cohesive_energy_eV_per_atom": 2.94, "band_gap_eV": 1.7, "gap_is_direct": true, "least_direct_gap_eV": 1.7, "density_g_per_cm3": 4.57, "volume_Å3_per_atom": 26.27, "magnetic_order": "none", "dimensions_of_bonding": 3, "is_polar": false, "nearest_neighbours_Å": {"Cd–S": 2.5}, "neighbours": {"Cd": "4 S (2 at 2.50 and 2 at 2.57 Å) [CdS₄ tetrahedron, angles 92 to 114°]", "S": "4 Cd (2 at 2.50 and 2 at 2.57 Å)"}, "shortest_distances_of_other_pairs_Å": {"Cd–Cd": 3.57}, "lowest_mixture_of_other_formulas": [{"formula": "CdS2", "space_group": "Pa-3", "share_of_atoms": 0.5, "formation_energy_eV_per_atom": -0.504, "structure_is_from": "the Materials Project"}, {"formula": "Cd2S", "space_group": "P3m1", "share_of_atoms": 0.5, "formation_energy_eV_per_atom": -0.277, "structure_is_from": "the Materials Project"}], "energy_above_that_mixture_meV_per_atom": -349}, "measured": ["Measured on CdS (hexagonal, P63mc): band gap 2.42 eV.", "Measured on CdS (hexagonal (greenockite)): band gap 2.42 eV (direct).", "Measured on CdS (wurtzite, P63mc): band gap 2.45 eV (direct).", "Measured on CdS (P63mc): band gap 2.42 eV (bulk).", "Measured on CdS (greenockite, P63mc): band gap 2.4 eV.", "Measured on CdS (P63mc): cohesive energy 538 kJ/mol, or 2.79 eV per atom (heats of formation).", "Measured on CdS (P63mc): cohesive energy 132 kcal/mol.", "Measured on CdS (P63mc): cohesive energy 131.6 kcal/mol, or 2.853 eV per atom.", "Measured on CdS (hexagonal, P63mc): density 4.8 g/cm³.", "Measured on CdS (wurtzite, P63mc): density 4.8261 g/cm³ (298 K, X-ray density).", "Measured on CdS (hexagonal, P63mc): density 4.82 g/cm³ (298 K).", "Measured on CdS (α (hexagonal), P63mc): formation enthalpy -162 kJ/mol (298 K).", "Measured on CdS (P63mc): formation enthalpy -144 kJ/mol (298 K).", "Measured on CdS (P63mc): formation enthalpy -34.6 kcal/mol (291 K).", "Measured on CdS (F-43m): volume 24.81 Å³/atom (diffraction)."], "notes_on_the_results": {"notes": ["Through its 4 S, Cd shares an edge with 1 Cd, and corners with 10 Cd (Cd–S–Cd 113 to 114°).", "The crystal lies 47 meV per atom above another structure of this formula, a measured one (COD 1011054) in space group P6_3mc. That structure has a formation energy of −0.786 eV per atom and 25.0 Å³ per atom, and is listed with 4 atoms in its primitive cell. On its own mesh of k-points, that structure's gap is 1.6 eV in r²SCAN+rVV10.", "No moments survive from a start with parallel spins.", "The band gap is direct, at Γ."], "on_the_method": {"known_error": "On compounds with a large volume per atom in our tests, it missed measured formation enthalpies by 0.06 eV per atom and volumes by 1.7% on average. Its competing phases and elements may have used any of our builds. Put on one zero, their energies agreed within 0.13 meV per atom in nine of ten, but about one magnetic run in fifty ended in another state."}}, "run_times": {"relaxation_and_ground_state": ["The learned potential PET-MAD, first guess at the structure, which DFT may not use (8 atoms): 9 s on 4 vCPUs (AMD EPYC).", "r²SCAN+rVV10 single point, 2 runs (8 atoms): 9 s (48 k-points, spin-polarised) and 10 s (180 k-points) on 4 vCPUs (AMD EPYC).", "r²SCAN+rVV10 relaxation (8 atoms, 48 k-points, 5 steps): 12 s on 4 vCPUs (AMD EPYC).", "r²SCAN+rVV10 single point with band energies, 2 runs (8 atoms, 48 k-points): 7 s (bands at 3 k-points) and 11 s (bands at 47 k-points) on 4 vCPUs (AMD EPYC).", "Together these used 3.9 vCPU-minutes."]}}